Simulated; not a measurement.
{"formula": "CoPt2Cu", "space_group": "R-3m", "property": "Bader charges", "method": {"name": "r²SCAN, with Bader's analysis of the density", "program": "our DFT code", "known_error": "In our tests on over 100 crystals, our DFT code's and VASP's mean charges of an element differed by 0.01 e in the median, and by about 0.3 e at most, in perchlorates, where our DFT code's match a calculation with all the electrons."}, "notes": ["A Bader charge is not an oxidation state: in a salt it's usually smaller, and in an alloy it also counts how the atoms share the space.", "Our own script averages the atoms' charges, and gives any maximum of the density on a bond between two like atoms of a non-metal or metalloid to those atoms.", "Electrons between the atoms, as in an electride, count as an atom's unless the density has a maximum there.", "The values leave out spin–orbit coupling.", "The remaining notes are on the crystal's structure and ground state.", "r²SCAN puts the magnetic metals Cr, Fe and Co too low in energy beside many of their compounds, so one that has been made can seem unstable, most of all where that element is among its competing phases.", "r²SCAN can give a metal moments that are too large, or that the real one lacks, and can choose the wrong order."], "structure": {"cell": {"a": 2.708, "c": 25.597}, "sites": [["Co", "3a", 0, 0, 0], ["Pt", "6c", 0, 0, 0.2509], ["Cu", "3b", 0, 0, 0.5]], "relaxed_in": "r²SCAN", "starting_structure": "a calculated one from the Alexandria database"}, "values": {"mean_charges_e": {"Co": 0.5, "Pt": -0.4, "Cu": 0.29}, "mean_basin_volumes_Å3": {"Co": 10.6, "Pt": 16.3, "Cu": 11.1}}, "ground_state": {"method": "r²SCAN", "program": "our DFT code", "energy_above_hull_meV_per_atom": 60, "magnetic_order": "ferromagnetic"}, "notes_on_the_results": {"notes": ["The remaining notes are on the crystal's structure and ground state.", "The crystal lies 60 meV per atom above another structure of this formula, one from Alexandria in space group P4/mmm."]}, "run_times": {"this_property": ["Our DFT code, r²SCAN single point with Bader charges (4 atoms, 5,776 k-points, spin-polarised): 54 s on 16 vCPUs (AMD EPYC)."]}}